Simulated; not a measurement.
{"property": "migration barrier of a dopant or an impurity", "host": "Al2O3", "host_structure": "corundum", "guest": "Si", "defect": "interstitial Si", "charge": 4, "unpaired_electrons": 0, "choice_of_charge": "A rough first look in r²SCAN tried the charges +4, +2 and 0. This one was taken as the lowest of those over part of the gap. It needn't be the stable one at a given Fermi level.", "definition": "The highest point of the lowest path that was found on which the guest can travel without end in at least one direction, counted from the defect's lowest form (a form is a relaxed local minimum), at a fixed charge and spin. As for diffusion in equilibrium, the path needn't pass through that form, though a guest that starts there has to get out of it first. The guest may take a host atom's site while that atom stays beside it (within 3.3 Å for the lowest form, unless the path has a lower one, and about 4.7 Å on the way, or 0.3 Å more in the larger cell). It leaves out the energy to form the defect, and any trapping at others.", "method": "Plane-wave PAW DFT in our DFT code, on the host's r²SCAN lattice, with the supercell fixed and all atoms free. Forms were relaxed from many starts and joined by climbing-image elastic bands, in r²SCAN at 420 eV, in 80 sites with one mean-value k-point. The search then went on from its low forms and hops in 270 sites with the Γ point. In all it took 190 relaxations and 169 bands in r²SCAN. r²SCAN's barrier is from single points on the deciding structures, at 520 eV with one mean-value k-point. HSE06's adds to each of those the change from r²SCAN to HSE06 in the 80-site cell, where both relaxed the forms and the bands. HSE06 had no search of its own. The barrier has no spin polarisation. Single points at 420 eV, with the searches' k-points, then tested the lowest form and the highest saddle against r²SCAN's triplet and, if that lay under 2.5 eV above, against a start with opposite spins. Warnings about magnetism can come from those. A charged cell has a uniform background, and no correction, which would nearly cancel in a barrier. There is no zero-point, thermal, spin–orbit or added dispersion term.", "known_errors": "Against measured barriers of interstitials, r²SCAN missed 13 in covalent semiconductors, mostly silicon, by 0.11 eV on average (at worst 0.75 too low); 5 of H, Li and He in TiO₂, SnO₂ and In₂O₃ by 0.42 eV on average (at worst 1.15 too low); and 10 loosely measured ones, most in nitrides, by 0.43 eV on average (at worst 1.15 too low). HSE06 did about as well. None was of a halogen or in HfO₂, ZrO₂ or Al₂O₃, and a measured barrier can include trapping or be along a harder direction. The search can miss a lower form or path. A second one, with other random starts and twice the effort, moved 3 of 97 barriers by over 0.1 eV. VASP, on the same structures, came within 0.02 eV of 18 r²SCAN barriers of closed-shell defects in hosts with a gap, on average, and 0.11 at worst.", "doubts": ["Some of these results are doubtful; see the notes after them."], "migration_barrier_eV": {"r2SCAN": 3.23, "HSE06": 3.21}, "r2SCAN_barrier_is_for_travel": "in all three dimensions", "directions": {"about": "These are r²SCAN's as relaxed, and those by extent count from form A. Directions and planes are in the conventional cell, and stand for their equivalents, which together may span more dimensions than one path does. All but the lowest had a lighter search, and so are upper bounds.", "r2SCAN_barriers_by_extent_of_travel_eV": {"in all three dimensions": 3.23}}, "path": {"about": "Structures and energies here are r²SCAN's as relaxed, before the final single points, and energies count from form A. A letter stands for all of a form's copies by symmetry, and a hop may be taken either way. Up to five of the lowest forms are listed, with those on the path. Other atoms than those named may lie well off their sites.", "forms": {"A": {"r2SCAN_energy_eV": 0.0, "is": "Si 0.7 Å from a site of Al, with a displaced Al atom 2.5 Å from it. Nearest to the guest are 3 O at 1.64 Å and 1 O at 2.08 Å."}, "B": {"r2SCAN_energy_eV": 0.01, "is": "Si 0.4 Å from a site of Al, with a displaced Al atom 2.3 Å from it. Nearest to the guest are 6 O at 1.71 to 1.88 Å."}, "C": {"r2SCAN_energy_eV": 0.07, "is": "Si on a site of Al, with a displaced Al atom 2.9 Å from it. Nearest to the guest are 5 O at 1.70 to 1.85 Å and 1 O at 2.07 Å."}, "D": {"r2SCAN_energy_eV": 0.09, "is": "Si between the sites. Nearest to the guest are 6 O at 1.77 Å."}, "E": {"r2SCAN_energy_eV": 1.2, "is": "Si 0.4 Å from a site of Al, with a displaced Al atom 2.3 Å from it. Nearest to the guest are 6 O at 1.70 to 1.93 Å."}, "F": {"r2SCAN_energy_eV": 1.43, "is": "Si 0.4 Å from a site of Al, with a displaced Al atom 2.3 Å from it. Nearest to the guest are 6 O at 1.70 to 2.00 Å."}, "G": {"r2SCAN_energy_eV": 2.18, "is": "Si between the sites, with a displaced Al atom 2.8 Å from it. Nearest to the guest are 4 O at 1.57 to 1.66 Å."}}, "hops": [{"hop": 1, "between": ["A", "B"], "largest_moves": "Al by 1.2 Å", "r2SCAN_energies_along_it_eV": [0.0, 0.25, 0.48, 0.27, 0.01]}, {"hop": 2, "between": ["B", "F"], "largest_moves": "Al by 1.5 Å", "r2SCAN_energies_along_it_eV": [0.01, 0.36, 1.36, 1.75, 1.55, 1.43]}, {"hop": 3, "between": ["F", "G"], "largest_moves": "Si by 1.4 Å", "r2SCAN_energies_along_it_eV": [1.43, 2.02, 3.23, 2.49, 2.18], "is_the_highest": true}, {"hop": 4, "between": ["G", "F"], "largest_moves": "Si by 1.6 Å", "r2SCAN_energies_along_it_eV": [2.18, 3.11, 2.59, 1.7, 1.43]}], "a_sequence_of_hops_that_repeats": [1, 2, 3, 4, 2, 2, 3, 4, 2, 1], "at_the_highest_saddle": "Nearest to the guest are 3 O at 1.59 to 1.60 Å."}, "r2SCAN_as_relaxed_by_sites_in_the_supercell_eV": {"80": 3.24, "270": 3.23, "80, for the larger cell's form and saddle": 2.72}, "structures": {"about": "The cells are the host's r²SCAN ones. The atoms are those within 4.5 Å of the guest, in Å from it, as r²SCAN relaxed them. The saddle needn't lie beside the lowest form.", "space_group": "R-3c (167)", "conventional_cell_ang": [[4.759, 0.0, 0.0], [-2.379, 4.121, 0.0], [0.0, 0.0, 12.995]], "supercell_ang": [[-7.138, -12.364, 0.0], [-7.138, 12.364, 0.0], [0.0, -8.242, -12.995]], "lowest_form": ["Si 0.00 0.00 0.00", "O -0.74 -1.32 0.64", "O 1.51 0.04 0.64", "O -0.78 1.30 0.63", "O 0.73 -1.31 -1.45", "O -1.53 0.04 -1.46", "O 0.79 1.32 -1.46", "Al -0.01 0.01 -2.47", "Al -0.02 -2.80 -0.17", "Al 2.43 1.41 -0.17", "Al -2.43 1.42 -0.17", "Al 2.34 -1.35 1.54", "Al -2.36 -1.35 1.54", "Al 0.00 2.72 1.54", "O 1.63 -2.82 0.66", "O 0.92 -1.40 2.89", "O -3.28 0.01 0.66", "O 1.63 2.84 0.66", "O -1.69 -0.08 2.89", "O 0.75 1.51 2.89", "O -1.43 -2.75 -1.53", "O 3.10 0.15 -1.53", "O -1.68 2.63 -1.53", "Al -0.01 0.01 3.51", "Al 2.45 -1.38 -2.31", "Al -2.44 -1.42 -2.31", "Al -0.03 2.84 -2.31", "O -0.79 -1.28 -3.60", "O 1.51 -0.03 -3.60", "O -0.73 1.34 -3.60", "Al -0.01 -2.83 -2.85", "Al 2.45 1.44 -2.85", "Al -2.47 1.43 -2.85", "O 3.09 -0.10 2.84", "O -1.65 -2.62 2.84", "O -1.46 2.75 2.84", "O 4.00 -1.24 0.67", "O -3.09 -2.84 0.67", "O -0.92 4.10 0.67", "O -0.93 -4.13 0.67", "O 4.04 1.28 0.67", "O -3.12 2.87 0.67", "O 0.73 -3.97 -1.51", "O 3.07 2.64 -1.51", "O -3.82 1.36 -1.51"], "highest_saddle": ["Si 0.00 0.00 0.00", "O 0.08 -1.32 -0.88", "O -0.62 0.07 1.46", "O 0.08 1.38 -0.82", "O -2.13 0.06 -0.73", "O 2.21 0.03 -0.90", "Al 1.00 0.07 2.36", "O 1.72 -1.30 1.40", "Al 1.05 0.01 -2.38", "O 1.63 1.52 1.46", "Al -1.61 -1.44 -1.58", "Al -1.58 1.53 -1.73", "Al 0.90 2.85 0.11", "O -0.74 0.03 -2.91", "O -0.73 -2.61 1.50", "Al -1.58 1.52 2.29", "O -0.57 2.79 1.40", "Al -1.60 -1.42 2.62", "Al 3.17 -1.26 0.03", "Al 0.94 -2.84 -1.67", "O -3.02 -1.32 1.50", "Al 0.88 -2.79 2.24", "O 0.18 -1.26 3.49", "O -3.13 1.52 1.37", "O 1.62 -1.53 -3.03", "O -2.24 2.92 -0.79", "O 0.09 1.35 3.52", "O -2.30 -2.87 -0.83", "O 1.80 1.46 -3.01", "O 2.51 -2.80 -0.78", "Al -3.82 -0.03 0.60", "O 2.51 2.88 -0.76", "Al 3.26 1.43 -1.62", "O -0.71 -2.62 -2.85", "O -0.79 2.66 -2.98", "Al 0.93 2.87 2.74", "O -0.06 -4.07 -0.79", "O -2.18 0.17 3.54", "O 3.94 -0.06 1.38", "O -0.05 4.15 -0.78", "O 2.43 0.10 3.52", "Al -1.49 -3.96 0.59", "Al 3.35 1.48 2.21", "O -3.00 -1.36 -2.84", "O -2.96 1.39 -2.97", "Al -1.51 4.18 0.54"]}, "notes_on_the_results": {"doubts": ["r²SCAN's barrier changed by +0.51 eV from the smaller supercell to the larger, so it may not be converged in the cell's size."]}, "warnings_in_any_run_including_those_set_aside": {"cutoff_below_recommended": "The cutoff of 420 eV is below the recommended 500 eV.", "lost_moment": "An atom or the cell lost its initial magnetic moment.", "changed_spin": "The magnetic moment of an atom or the cell changed by 0.2 Bohr magnetons between two SCF runs.", "neb_end_point": "The last end point is at least 0.132 eV higher than another geometry on the same side of the energy maximum, so the barrier from this end point is underestimated."}, "run_times": ["a first look at one charge, with several r²SCAN relaxations side by side, in our DFT code (81 atoms): 151 s on 16 vCPUs (AMD EPYC).", "a stretch of the search, which is many r²SCAN relaxations and elastic bands, in our DFT code, 3 runs (81 to 271 atoms): 1,766 to 3,383 s each on 16 vCPUs (AMD EPYC).", "r²SCAN single point, in our DFT code, 3 runs (81 atoms): 15 to 21 s each on 16 vCPUs (AMD EPYC).", "r²SCAN single point, at the higher cutoff and on the finer mesh, in our DFT code, 8 runs (271 atoms): 39 to 47 s each on 16 vCPUs (AMD EPYC).", "relaxations in r²SCAN and then in HSE06, in our DFT code, 3 runs (81 atoms): 36 to 41 s each on 16 vCPUs (AMD EPYC).", "elastic bands in r²SCAN and then in HSE06, with their ends' relaxations, in our DFT code, 5 runs (81 atoms): 129 to 199 s each on 16 vCPUs (AMD EPYC).", "HSE06 single point, in our DFT code (81 atoms): 27 s on 16 vCPUs (AMD EPYC).", "r²SCAN single points that test a closed shell against spin-polarised states, in our DFT code, 3 runs (81 to 271 atoms): 32 to 159 s each on 16 vCPUs (AMD EPYC)."]}